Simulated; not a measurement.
{"formula": "SrLaReN4", "space_group": "P2_1/m", "property": "relaxed structure and formation energy", "method": {"name": "r²SCAN", "program": "dft", "known_error": "On compounds other than oxides and halides in our tests, it missed measured formation enthalpies by 0.06 eV per atom and volumes by 1.6% on average. Its competing phases and elements may have used any of our builds. Put on one zero, their energies agreed within 0.13 meV per atom in nine of ten, but about one magnetic run in fifty ended in another state."}, "notes": ["A learned potential took the relaxation's first steps, and DFT finished it. No distortion of lower symmetry was looked for, except any that an order of spins or orbitals brings, so the crystal may be unstable against one.", "The values with spin–orbit coupling rest on a further run, with no atom moved. All the others leave it out.", "The hull is built from a list of measured and predicted phases of these elements, in the same method. Most of those were relaxed by a learned potential and then loosely by DFT, which in a few left the potential's cell as it was.", "In our tests the cohesive energies of 22 transition metals missed by 0.4 eV per atom on average, and a compound carries its elements' errors in proportion.", "A label such as N1 counts that element's sites, in the structure's order.", "Our list of phases has no other structure of this formula, so none was compared.", "The gap in r²SCAN is typically 20 to 30% too narrow, by our tests."], "structure": {"cell": {"a": 6.115, "b": 5.893, "c": 7.146, "beta": 107.37}, "sites": [["Sr", "2e", 0.2105, 0.25, 0.4273], ["La", "2e", 0.2886, 0.25, 0.9527], ["Re", "2e", 0.744, 0.25, 0.8058], ["N", "2e", 0.9204, 0.25, 0.0571], ["N", "2e", 0.9388, 0.25, 0.6576], ["N", "4f", 0.4469, 0.5069, 0.2341]], "relaxed_in": "r²SCAN", "before_relaxation": {"source": "a calculated one from the Alexandria database", "space_group": "P2_1/m", "cell": {"a": 6.162, "b": 5.954, "c": 7.177, "beta": 106.81}, "sites": [["Sr", "2e", 0.2103, 0.25, 0.4236], ["La", "2e", 0.2902, 0.25, 0.9508], ["Re", "2e", 0.7489, 0.25, 0.8092], ["N", "2e", 0.9273, 0.25, 0.0598], ["N", "2e", 0.9438, 0.25, 0.6581], ["N", "4f", 0.443, 0.5066, 0.2285]]}}, "values": {"formation_energy_eV_per_atom": -1.076, "energy_above_hull_meV_per_atom": 0, "cohesive_energy_eV_per_atom": 5.71, "band_gap_eV": 2.61, "gap_is_direct": false, "least_direct_gap_eV": 2.64, "density_g_per_cm3": 6.33, "volume_Å3_per_atom": 17.56, "magnetic_order": "none", "formation_energy_with_spin_orbit_eV_per_atom": -1.067, "band_gap_with_spin_orbit_eV": 2.61, "least_direct_gap_with_spin_orbit_eV": 2.64, "dimensions_of_bonding": 3, "is_polar": false, "nearest_neighbours_Å": {"Re–N": 1.8, "La–N": 2.47, "Sr–N": 2.66}, "neighbours": {"Sr": "8 N at 2.66 to 3.09 Å", "La": "8 N (6 at 2.47 to 2.78 and 2 at 3.20 Å), 4 Re (1 at 3.18, 1 at 3.26 and 2 at 3.45 Å), 2 Sr at 3.56 and 3.64 Å and 2 La at 3.84 Å [1 more N at 3.71 Å]", "Re": "4 N (1 at 1.80 and 3 at 1.82 Å), 4 La (1 at 3.18, 1 at 3.26 and 2 at 3.45 Å) and 2 Sr at 3.44 Å [ReN₄ tetrahedron, angles 104 to 114°]", "N1": "1 Re at 1.80 Å, 3 La (1 at 2.57 and 2 at 3.20 Å) and 1 Sr at 2.71 Å", "N2": "1 Re at 1.82 Å, 1 La at 2.52 Å and 3 Sr (1 at 2.66 and 2 at 3.09 Å)", "N3": "1 Re at 1.82 Å, 2 La at 2.47 and 2.78 Å and 2 Sr at 2.74 and 3.04 Å"}, "lowest_mixture_of_other_formulas": [{"formula": "La2ReN4", "space_group": "P2_1/c", "share_of_atoms": 0.5, "formation_energy_eV_per_atom": -1.192, "structure_is_by_analogy": true}, {"formula": "Sr5Re2N7", "space_group": "P-1", "share_of_atoms": 0.375, "formation_energy_eV_per_atom": -0.956, "structure_is_by_analogy": true}, {"formula": "N2", "space_group": "Pa-3", "share_of_atoms": 0.062, "formation_energy_eV_per_atom": -0.016, "structure_is_from": "the Materials Project"}, {"formula": "SrRe2N4", "space_group": "Cmm2", "share_of_atoms": 0.062, "formation_energy_eV_per_atom": -0.675, "structure_is_from": "our own calculations"}], "energy_above_that_mixture_meV_per_atom": -78}, "notes_on_the_results": {"notes": ["Through its 8 N, Sr shares faces with 2 La, edges with 4 Sr, 2 La and 3 Re, and corners with 2 Sr, 4 La and 2 Re. Through its 8 N, La shares faces with 2 Sr, edges with 2 Sr, 4 La and 4 Re, and corners with 4 Sr and 2 La. Through its 4 N, Re shares edges with 3 Sr and 4 La, and corners with 2 Sr.", "The formation energy is relative to fcc Sr (ferromagnetic in r²SCAN, unlike the real metal; the moments lower that metal by about 8 meV per Sr atom), double hcp La, hcp Re and N₂ molecules.", "The relaxed crystal is itself among the listed phases, one from Alexandria.", "No moments survive from a start with parallel spins.", "The band gap is indirect, from a point near k = (0.48, 0.1, −0.02) to a point near k = (0.19, 0, −0.03). The least direct gap lies at a point near k = (0.25, 0, −0.03). Here k is in the reciprocal axes of the conventional cell."]}, "run_times": {"relaxation_and_ground_state": ["The learned potential PET-MAD, first guess at the structure, which DFT may not use (14 atoms): 15 s on 4 vCPUs (AMD EPYC).", "r²SCAN single point, 3 runs (14 atoms): from 5 s (24 k-points) to 27 s (160 k-points) on 4 vCPUs, summing to 44 s.", "r²SCAN relaxation (14 atoms, 40 k-points, 7 steps): 8 s on 16 vCPUs (AMD EPYC).", "r²SCAN single point with band energies (14 atoms, 40 k-points, bands at 104 k-points): 10 s on 16 vCPUs (AMD EPYC).", "r²SCAN single point with band energies, 2 runs (14 atoms, 40 k-points): 14 s (bands at 10 k-points) and 23 s (bands at 43 k-points) on 4 vCPUs (Intel Xeon).", "r²SCAN+SOC single point with band energies (14 atoms, 24 k-points, bands at 17 k-points): 12 s on 16 vCPUs (Intel Xeon).", "Together these used 14 vCPU-minutes."]}}